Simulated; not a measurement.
{"guest": "S", "face": "Ru(10-10)", "about": "S in place of Ru, from the face inwards. That bears on whether it gathers at the face of a growing film of Ru, or is buried in it.", "method": "Plane-wave PAW DFT in VASP 6.6.1, with its usual datasets at 450 eV. rev-vdW-DF2 made the structures, from the proposals of the learned potential PET-MAD. RPBE, BEEF-vdW and r²SCAN+rVV10 are single points on those, with all lengths scaled to each one's own lattice. The face is an ideal one, in a small cell with no other defect, and energies are electronic unless they say otherwise. The slab is Ru60, 10.0 Å thick with its lowest 18 atoms held, in a cell of 0.69 nm² by 23.7 Å. Its k-mesh is 3×3 for structures and 4×4 shifted for energies, which are extrapolated from a Gaussian smearing of 0.2 eV, and have a dipole correction. The slab's runs have no spin, and each state was tested for a magnet from one start in rev-vdW-DF2. Against rev-vdW-DF2's, lengths are +0.9% in RPBE, +0.8% in BEEF-vdW, -0.3% in r²SCAN+rVV10. The guest is counted from H2S less H2, in the gas, and the atom that it replaces from solid Ru.", "search": "One Ru atom was replaced in each of 4 of its planes. At each site, PET-MAD relaxed 32 starts up to 1.5 Å off the site, and DFT the lowest one or two that stayed within 2.4 Å of it and left the other atoms on theirs. Any structure in which whole planes of the film had slid was set aside, even if lower, since these values are for the unfaulted film. The guest may be lower between the atoms, on top of the face, or where a neighbour has filled the site, none of which is sought here, and nor is any barrier.", "known_errors": ["Our check against measurements, mostly quoted ones, had only lone atoms in pure metals, with no halogen and only two on a lattice site. It added the interstitials' zero-point energies. For the deepest H's energy against the enthalpy of solution in the bulk, in 14 cases (H), rev-vdW-DF2 was off by a mean 0.11 eV (24% of their mean size), and by 21% in the changes between them, which met our mark. The first figure is 42% in RPBE, 52% in BEEF-vdW and 23% in r²SCAN+rVV10. For the face's state against the deepest, beside the enthalpy of segregation, in 15 cases (C, S, Si and H), rev-vdW-DF2 was off by a mean 0.29 eV (23% of their mean size), and by 56% in the changes between them, which missed our mark. The first figure is 25% in RPBE, 25% in BEEF-vdW and 30% in r²SCAN+rVV10. Those on a lattice site were off by 0.70 eV (50%) and 0.75 eV (79%), against measurements that we had marked beforehand as weak.", "In random samples, the differences between a case's states and tops moved by a mean 0.01 eV (1% of their mean size) and at most 0.10 eV, in 174 cases, with two more k-points each way in rev-vdW-DF2. Lone atoms' formation energies then moved by a mean 0.01 eV (1% of their mean size) and at most 0.14 eV, in 171 cases. The Bader charges' grid wasn't tested.", "Our DFT code, a second code with its own datasets, differed on the energies between states and tops by a mean 0.02 eV (1% of their mean size) and at most 0.14 eV, in 122 cases, and in r²SCAN+rVV10 by a mean 0.02 eV (1% of their mean size) and at most 0.15 eV, in 122 cases. It didn't repeat the formation energies.", "On lattice sites, a larger slab moved those differences in rev-vdW-DF2 by a mean 0.11 eV (13% of their mean size) and at most 0.53 eV, in 18 cases, and the formation energies by a mean 0.09 eV (5% of their mean size) and at most 0.59 eV, in 20 cases.", "Between the atoms, a larger slab moved those differences in rev-vdW-DF2 by a mean 0.08 eV (4% of their mean size) and at most 0.37 eV, in 9 cases, and the formation energies by a mean 0.05 eV (4% of their mean size) and at most 0.20 eV, in 9 cases.", "With three times the starts, on the same potential, 1 of 119 states and 1 of 15 tops were new or over 0.05 eV lower."], "sites": [{"site_under_the_outermost_atoms_Å": 0.0, "the_guest_lies": "in the site", "formation_energy_eV": {"rev-vdW-DF2": -1.36, "RPBE": -0.7, "BEEF-vdW": -1.08, "r²SCAN+rVV10": -1.34, "range": "0.66 eV, 59% of their mean size", "signs": "agree"}, "energy_over_that_at_4.6_Å_eV": {"rev-vdW-DF2": -3.23, "RPBE": -3.1, "BEEF-vdW": -3.12, "r²SCAN+rVV10": -3.45, "range": "0.35 eV, 11% of their mean size", "signs": "agree"}, "in_rev-vdW-DF2": {"move_off_the_site_Å": 0.21, "height_over_the_clean_face's_outermost_atoms_Å": -0.21, "nearest_neighbours_Å": {"Ru": [2.47, 2.48, 2.55, 2.56, 2.56, 2.56, 2.83, 2.84]}, "bader_charge_e": -0.55, "largest_move_of_a_film_atom_Å": 0.12, "it_and_its_neighbours_Å": "S 0.00 0.00 -0.21; Ru 1.35 0.00 -2.28; Ru -1.36 0.00 -2.28; Ru 1.34 -2.12 -0.68; Ru 1.34 2.13 -0.68; Ru -1.35 -2.12 -0.68; Ru -1.35 2.13 -0.68; Ru 2.82 0.00 0.04; Ru -2.83 0.00 0.04"}}, {"site_under_the_outermost_atoms_Å": 0.7, "the_guest_lies": "beside or over the vacancy, rather than in it", "formation_energy_eV": {"rev-vdW-DF2": -1.3, "RPBE": -0.74, "BEEF-vdW": -1.05, "r²SCAN+rVV10": -1.38, "range": "0.64 eV, 57% of their mean size", "signs": "agree"}, "energy_over_that_at_4.6_Å_eV": {"rev-vdW-DF2": -3.17, "RPBE": -3.15, "BEEF-vdW": -3.09, "r²SCAN+rVV10": -3.49, "range": "0.40 eV, 12% of their mean size", "signs": "agree"}, "in_rev-vdW-DF2": {"move_off_the_site_Å": 1.38, "height_over_the_clean_face's_outermost_atoms_Å": 0.7, "nearest_neighbours_Å": {"Ru": [2.53, 2.53, 2.53, 2.53]}, "bader_charge_e": -0.56, "largest_move_of_a_film_atom_Å": 0.13, "it_and_its_neighbours_Å": "S 0.00 0.00 0.70; Ru -1.32 2.02 -0.04; Ru 1.33 2.02 -0.04; Ru -1.32 -2.02 -0.04; Ru 1.33 -2.02 -0.04"}}, {"site_under_the_outermost_atoms_Å": 3.0, "the_guest_lies": "in the site", "formation_energy_eV": {"rev-vdW-DF2": 1.85, "RPBE": 2.38, "BEEF-vdW": 2.0, "r²SCAN+rVV10": 2.11, "range": "0.53 eV, 25% of their mean size", "signs": "agree"}, "energy_over_that_at_4.6_Å_eV": {"rev-vdW-DF2": -0.01, "RPBE": -0.02, "BEEF-vdW": -0.04, "r²SCAN+rVV10": -0.01, "range": "0.03 eV, of values near zero", "signs": "too near zero to tell"}, "in_rev-vdW-DF2": {"move_off_the_site_Å": 0.5, "height_over_the_clean_face's_outermost_atoms_Å": -3.34, "nearest_neighbours_Å": {"Ru": [2.33, 2.38, 2.44, 2.46, 2.66, 2.68, 2.76]}, "bader_charge_e": -0.42, "largest_move_of_a_film_atom_Å": 0.11, "it_and_its_neighbours_Å": "S 0.00 0.00 -3.34; Ru 1.05 0.18 -5.41; Ru -0.34 -1.98 -4.61; Ru 2.40 0.18 -2.98; Ru 1.00 -1.95 -2.21; Ru -0.34 2.33 -4.58; Ru -1.73 0.18 -5.38; Ru 0.98 2.32 -2.21"}}, {"site_under_the_outermost_atoms_Å": 4.6, "the_guest_lies": "in the site", "formation_energy_eV": {"rev-vdW-DF2": 1.87, "RPBE": 2.4, "BEEF-vdW": 2.04, "r²SCAN+rVV10": 2.11, "range": "0.53 eV, 25% of their mean size", "signs": "agree"}, "in_rev-vdW-DF2": {"move_off_the_site_Å": 0.45, "height_over_the_clean_face's_outermost_atoms_Å": -4.59, "nearest_neighbours_Å": {"Ru": [2.33, 2.33, 2.36, 2.79, 2.79, 2.79, 2.8, 2.8, 2.81]}, "bader_charge_e": -0.43, "largest_move_of_a_film_atom_Å": 0.06, "it_and_its_neighbours_Å": "S 0.00 0.00 -4.59; Ru -1.38 -1.70 -5.38; Ru 1.39 -1.70 -5.38; Ru 0.00 -1.70 -2.95; Ru -1.37 0.47 -2.20; Ru -1.36 0.46 -6.99; Ru 1.38 0.47 -2.20; Ru -2.76 0.46 -4.59; Ru 1.37 0.46 -6.99; Ru 2.77 0.47 -4.59"}}], "doubts": ["Some of these results are doubtful; see the notes after them."], "notes_on_the_results": {"doubts": ["The state at 0.0 Å isn't the lowest that was found. A structure with the guest over 2.4 Å from the site lies 0.25 eV lower, in rev-vdW-DF2 on the structures' mesh, and such structures weren't sought for themselves."]}, "run_times": ["rev-vdW-DF2 single points on a crystal at several volumes in VASP (2 atoms): 370 s on 16 vCPUs (AMD EPYC).", "RPBE single points on a crystal at several volumes in VASP (2 atoms): 45 s on 16 vCPUs (AMD EPYC).", "BEEF-vdW single points on a crystal at several volumes in VASP (2 atoms): 384 s on 16 vCPUs (AMD EPYC).", "r²SCAN+rVV10 single points on a crystal at several volumes in VASP (2 atoms): 132 s on 16 vCPUs (AMD EPYC).", "a search with the learned potential PET-MAD, 5 runs (60 atoms): 47 to 92 s each on 16 vCPUs (AMD EPYC, Intel Xeon).", "rev-vdW-DF2 relaxation of a slab in VASP, with the learned potential PET-MAD choosing the steps, 9 runs (60 atoms): 1,061 to 2,048 s each on 16 vCPUs (AMD EPYC, Intel Xeon).", "rev-vdW-DF2 single point on a slab in VASP, with Bader's charges by critic2, 7 runs (60 atoms): 597 to 1,452 s each on 16 vCPUs (AMD EPYC, Intel Xeon).", "RPBE, BEEF-vdW and r²SCAN+rVV10 single points on a slab in VASP, 5 runs (60 atoms): 2,669 to 4,829 s each on 16 vCPUs (AMD EPYC, Intel Xeon).", "rev-vdW-DF2 test for spin in VASP, 5 runs (60 atoms): 1,815 to 3,420 s each on 16 vCPUs (AMD EPYC, Intel Xeon).", "rev-vdW-DF2 relaxation of a molecule, and its single points in four functionals, in VASP, 2 runs (2 to 3 atoms): 132 to 206 s each on 16 vCPUs (AMD EPYC)."]}